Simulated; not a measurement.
{"formula": "CsCuTiSe3", "space_group": "P2_1/m", "property": "band gap", "method": {"name": "HSE06, without phonons or spin–orbit coupling, but for the values that name the coupling", "program": "dft", "known_error": "In our tests on nine compounds of Cu with an early transition metal, HSE06 was usually too wide, by 0.3 eV on average, and in two such oxides of Ag it was within 0.25."}, "notes": ["HSE06's band edges were sought on its k-mesh, at points where the ground state's bands lie at or near their edges, and where its own levels pointed to a narrower gap. So a place that symmetry doesn't fix is usually taken from those bands, and is only rough.", "The change that spin–orbit coupling makes to the gap is from HSE06 made self-consistent with it.", "Coordinates of k are in the reciprocal axes of the conventional cell."], "values": {"band_gap_eV": 0.72, "gap_type": "indirect", "valence_top_at": "Γ", "conduction_bottom_at": "zone-boundary point k = (0, 0, 0.5)", "least_direct_gap_eV": 0.82, "least_direct_gap_at": "near k = (0.06, 0, 0.08)", "band_gap_with_spin_orbit_eV": 0.69, "least_direct_gap_with_spin_orbit_eV": 0.79}, "structure": {"cell": {"a": 9.039, "b": 3.794, "c": 10.003, "beta": 117.45}, "sites": [["Cs", "2e", 0.0197, 0.25, 0.2662], ["Cu", "2e", 0.5234, 0.25, 0.6031], ["Ti", "2e", 0.4695, 0.25, 0.1614], ["Se", "2e", 0.3475, 0.25, 0.8668], ["Se", "2e", 0.6621, 0.25, 0.4373], ["Se", "2e", 0.7349, 0.25, 0.8592]], "relaxed_in": "r²SCAN+rVV10", "starting_structure": "a calculated one from the Alexandria database"}, "ground_state": {"method": "r²SCAN+rVV10", "program": "dft", "energy_above_hull_meV_per_atom": 17, "band_gap_eV": 0.19, "magnetic_order": "none"}, "run_times": {"this_property": ["HSE06 single point with band energies, 4 runs (12 atoms): from 11 s (18 k-points, bands at 6 k-points) to 73 s (63 k-points, bands at 13 k-points) on 16 vCPUs, summing to 2.7 min.", "HSE06 single point, 2 runs (12 atoms): 8 s (18 k-points) and 44 s (63 k-points) on 16 vCPUs.", "r²SCAN+SOC single point with band energies (12 atoms, 40 k-points, with a search for the band edges over many further k-points): 19 s on 16 vCPUs (Intel Xeon).", "HSE06+SOC single point with band energies, 3 runs (12 atoms, 18 k-points): from 51 s (bands at 2 k-points) to 74 s (bands at 11 k-points) on 32 vCPUs (AMD EPYC), summing to 3.2 min.", "r²SCAN single point, 2 runs (12 atoms): 14 s (32 k-points) and 28 s (140 k-points) on 4 vCPUs (Intel Xeon).", "r²SCAN single point with band energies, 2 runs (12 atoms, 72 k-points): 8 s (bands at 49 k-points) and 13 s (bands at 148 k-points) on 16 vCPUs.", "r²SCAN single point with band energies (12 atoms, 72 k-points, bands at 22 k-points): 34 s on 4 vCPUs (Intel Xeon).", "Together these used 2.9 vCPU-hours."]}}